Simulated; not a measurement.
{"formula": "BaYZn2Ge2", "space_group": "P6_3/mmc", "property": "magnetic ground state among collinear orders", "method": {"name": "r²SCAN", "program": "dft", "known_error": "On metals with no moment on V to Ni or in an f shell in our tests, it told rightly whether a magnet has a net moment or is an antiferromagnet in 4 of 7, gave moments to 7 of 18 that have no magnetic order, and made weak magnets' moments several times too large. Its competing phases and elements may have used any of our builds. Put on one zero, their energies agreed within 0.13 meV per atom in nine of ten, but about one magnetic run in fifty ended in another state."}, "notes": ["The moments are spins alone, and a site's is that within a sphere whose radius is about 0.4 of its atom's shortest bond.", "The polarisation is averaged over about 0.1 eV."], "caution": "Some of these results are doubtful; see the notes after them.", "values": {"magnetic_order": "ferromagnetic", "kind_of_order_is_decided_in_this_method": true, "net_moment_μB_per_formula_unit": 0.65, "magnetisation_T": 0.054, "site_moments_μB": {"Ba": 0.1, "Y": 0.08}, "spin_polarisation_at_fermi_level_percent": 24, "list_of_orders": [{"order": "parallel spins", "energy_meV_per_magnetic_atom": 0}, {"order": "no moments", "energy_meV_per_magnetic_atom": 25}]}, "structure": {"cell": {"a": 4.26, "c": 18.04}, "sites": [["Ba", "2b", 0, 0, 0.25], ["Y", "2a", 0, 0, 0], ["Zn", "4f", "1/3", "2/3", 0.1061], ["Ge", "4f", "1/3", "2/3", 0.609]], "relaxed_in": "r²SCAN", "starting_structure": "a calculated one, made by putting other elements into a structure from the Materials Project or the Crystallography Open Database and relaxing it with the learned potential PET-OMat"}, "ground_state": {"method": "r²SCAN", "program": "dft", "energy_above_hull_meV_per_atom": 28}, "notes_on_the_results": {"notes": ["By their coarse meshes of k-points, the list's energies can be several meV off.", "DFT often gives a metal weak moments that the real one lacks, so this one's may not be real.", "This is the lowest state found from five collinear starts. The list's distances and energies, per Y, are from rougher runs with fewer k-points, on the structure relaxed from parallel spins. With the two compared states relaxed and with the full k-points, the best other state lies 10.8 meV per Y higher. Most of the moment lies outside the spheres of the atoms that count as magnetic, so these energies aren't couplings between those atoms' spins."]}}